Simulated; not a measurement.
{"material": "amorphous As₄₇Ge₂₂Se₃₁", "nominal_atomic_percent": {"As": 47.0, "Ge": 22.0, "Se": 31.0}, "how_its_cells_were_made": "A learned potential (a NEP) cooled 6 melts of about 100 atoms (starting temperature 1200 K) at 0.7 K/ps, under 0.3 GPa, and another, PET-MAD, annealed them. VASP, in r²SCAN+rVV10 without spin, then relaxed each glass's atoms and volume at 0 K. The melts were cooled under a load, which was chosen to bring six trial glasses near their measured densities. So fast a quench leaves more disorder than a real glass has, and the composition may really crystallise or unmix.", "cell": "Number 3 of 6. One cell's values scatter about the glass's.", "atoms_in_the_cell": {"As": 46, "Ge": 22, "Se": 31}, "structure": {"method": "A learned potential's quench, last relaxed in r²SCAN+rVV10 by our DFT code.", "cubic_cell_side_angstrom": 13.874, "positions_angstrom": {"As": [[10.01, 4.49, 9.65], [8.7, 12.18, 6.36], [5.03, 7.86, 2.69], [7.87, 12.77, 12.84], [10.58, 8.49, 1.85], [4.78, 9.79, 9.39], [3.34, 7.01, 4.32], [10.38, 2.17, 0.88], [11.73, 5.8, 8.55], [13.59, 7.95, 10.1], [9.13, 8.37, 13.73], [12.49, 6.93, 1.93], [0.77, 8.09, 1.52], [10.71, 4.88, 6.5], [1.97, 6.14, 2.38], [2.8, 9.41, 4.64], [10.2, 12.82, 9.8], [3.92, 10.07, 2.47], [5.95, 0.78, 9.39], [12.7, 4.91, 12.49], [9.7, 11.43, 4.19], [8.9, 0.42, 11.24], [8.34, 6.31, 9.31], [9.0, 6.67, 2.63], [13.62, 3.62, 1.98], [11.71, 4.76, 0.89], [12.98, 7.4, 12.46], [12.57, 1.33, 1.56], [6.91, 11.01, 9.21], [3.78, 3.96, 11.33], [5.38, 0.96, 13.45], [10.27, 4.94, 12.05], [12.2, 0.84, 4.0], [1.49, 9.56, 10.96], [11.8, 6.27, 4.46], [9.19, 10.7, 12.46], [11.3, 11.32, 11.41], [4.76, 4.22, 0.33], [5.98, 11.17, 3.44], [0.76, 1.06, 4.38], [9.94, 8.19, 9.71], [0.77, 3.39, 5.33], [13.48, 4.35, 9.47], [7.4, 8.47, 3.44], [12.34, 0.24, 9.48], [12.51, 3.92, 4.17]], "Ge": [[2.98, 1.4, 13.84], [13.8, 2.81, 7.57], [10.74, 0.87, 12.78], [5.46, 12.77, 12.14], [4.68, 7.65, 7.98], [5.59, 2.28, 11.39], [4.65, 9.24, 11.83], [5.14, 2.6, 7.95], [0.53, 9.07, 3.74], [8.84, 6.41, 6.9], [12.08, 12.28, 4.44], [3.95, 6.44, 0.89], [6.97, 3.67, 5.63], [7.56, 10.07, 6.98], [10.57, 7.36, 11.96], [7.31, 3.63, 0.49], [6.51, 13.66, 3.12], [0.96, 13.55, 6.44], [9.23, 1.01, 4.97], [8.12, 9.48, 10.65], [0.59, 12.9, 12.45], [2.83, 10.75, 8.11]], "Se": [[7.39, 3.73, 11.84], [8.36, 3.05, 3.85], [13.35, 11.03, 2.84], [0.53, 10.43, 12.95], [1.92, 2.57, 12.05], [12.34, 1.83, 11.3], [5.47, 9.28, 6.21], [4.31, 11.07, 13.28], [6.66, 7.97, 11.8], [4.19, 13.22, 10.16], [9.44, 8.69, 6.36], [1.25, 6.13, 9.58], [3.2, 7.54, 12.71], [1.44, 1.1, 8.3], [4.83, 2.6, 5.56], [9.06, 13.38, 2.85], [3.58, 4.12, 8.84], [1.75, 13.42, 0.74], [13.0, 11.99, 6.64], [3.07, 12.36, 6.32], [11.63, 1.76, 7.71], [7.51, 3.22, 7.91], [1.04, 11.45, 9.5], [2.31, 8.47, 7.65], [11.9, 12.64, 13.37], [3.44, 2.89, 1.82], [6.92, 13.68, 5.68], [13.51, 7.66, 5.49], [7.75, 6.17, 0.6], [7.36, 10.17, 1.73], [6.84, 6.05, 5.57]]}}, "density": {"method": "The volume that VASP's r²SCAN+rVV10 gave after the learned potential's quench.", "known_error": "It was about 4% under the measured density in 32 chalcogenide glasses and films.", "g_per_cm3": 4.66}, "thermal_conductivity": {"method": "Calculated by the harmonic theory of Allen and Feldman, in r²SCAN+rVV10 without spin, by our plane-wave PAW DFT code. That relaxed the cell's atoms again at its volume, to 0.003 eV/Å, and found its force constants by perturbation theory, at 300 eV and Γ. They were interpolated to 4×4×4 wavevectors, with the long-ranged forces of the Born charges. A mode's diffusivity sums its couplings to the others by the heat flux, and we gave that sum's delta function a Gaussian's standard deviation of 0.45 meV, which is four spacings of the lower half of the modes. The modes have Bose–Einstein statistics, and the structure is frozen at every temperature. Anharmonicity, the long free paths of sound waves, any electrons' heat and a film's interfaces are left out.", "known_error": "It usually reads low, and it failed its check on changes. For about 35 chalcogenide glasses and films at room temperature, it gave a median of about 0.75 of the measured value, and 0.6 to 1.15 for eight in ten. Most bulk selenides read about 0.7, as did Ge₂Sb₂Te₅, the best-measured film, while one laboratory's films and two Te-rich glasses mostly read high. It followed the changes among bulk Ge–Ga–Se glasses, but among like tellurides it did worse than assuming none. Other temperatures are unchecked, and many such glasses soften or crystallise below 600 K.", "at_300_k_w_per_m_k": 0.181, "along_x_y_and_z_at_300_k_w_per_m_k": [0.181, 0.197, 0.166], "by_temperature_w_per_m_k": {"100 K": 0.161, "150 K": 0.172, "200 K": 0.177, "250 K": 0.18, "300 K": 0.181, "400 K": 0.183, "500 K": 0.184, "600 K": 0.184}}, "dielectric_response": {"method": "Perturbation theory in r²SCAN+rVV10 by our DFT code, on one shifted k-point, with the ions' part from the harmonic modes at Γ. One soft mode can dominate that part in a cell.", "known_error": "These weren't checked against measurements, and defect levels in a quenched cell's gap can inflate them. In 99 chalcogenide cells the electronic constant was a median 6% above that of a method in VASP, and the static one 9%. In this cell, the program warned that the k-points may be too few for this response.", "electronic_dielectric_constant": 11.5, "static_dielectric_constant": 19.4, "mean_born_charges_e": {"As": 0.07, "Ge": 2.15, "Se": -1.63}}, "run_times": ["r²SCAN+rVV10 relaxation, perturbation theory with a field and Allen–Feldman sums in our DFT code (99 atoms): 815 s on 16 vCPUs (AMD EPYC)."]}